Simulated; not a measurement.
{"formula": "Mg2Ir3In", "space_group": "Cmmm", "property": "Mössbauer parameters", "of": {"nucleus": "193Ir"}, "method": {"name": "r²SCAN", "program": "dft", "known_error": "These runs use's own PAW data, which differ from the ground state's."}, "notes": ["Spin–orbit coupling is left out, which can move the gradients at and beside Ir and In. In our tests it moved some heavy elements' by next to nothing, and Bi's in Bi₂Se₃ by over half."], "caution": "Some of these results are doubtful; see the notes after them.", "values": {"sites": {"Ir1": {"isomer_shift_mm_per_s": -0.97, "quadrupole_splitting_mm_per_s": -0.3, "Vzz_1e21_V_per_m2": -1.9, "asymmetry": 0.3, "Vzz_axis": "along a"}, "Ir2": {"isomer_shift_mm_per_s": -0.73, "quadrupole_splitting_mm_per_s": 0.36, "Vzz_1e21_V_per_m2": 2.3, "asymmetry": 0.11, "Vzz_axis": "along c"}}, "mean_isomer_shift_mm_per_s": -0.81}, "structure": {"cell": {"a": 4.423, "b": 13.271, "c": 3.155}, "sites": [["Mg", "4i", 0, 0.3323, 0], ["Ir", "2c", 0.5, 0, 0.5], ["Ir", "4j", 0, 0.1693, 0.5], ["In", "2a", 0, 0, 0]], "relaxed_in": "r²SCAN", "starting_structure": "a calculated one from the Alexandria database"}, "ground_state": {"method": "r²SCAN", "program": "dft", "energy_above_hull_meV_per_atom": 63, "magnetic_order": "none"}, "notes_on_the_results": {"notes": ["The parameters are for atoms at rest. Velocities are for the γ ray of 73 keV. The splitting has the sign of eQVzz, for the ground level's tabulated quadrupole moment Q of +751 mb (Stone, IAEA, INDC(NDS)-0833, 2021). A site's number counts its element's sites in the structure's order.", "At Ir1, a coarser mesh of k-points changes the quadrupole splitting by 0.03 mm/s.", "At Ir2, a coarser mesh of k-points changes the quadrupole splitting by 0.02 mm/s.", "By Löwdin's projections in the DFT code, Ir1's d orbitals hold 8.38 electrons, and dxy + dx²−y² − (dxz + dyz)/2 − dz² is +0.09, with z along the axis of Vzz; Ir2's d orbitals hold 8.46 electrons, and dxy + dx²−y² − (dxz + dyz)/2 − dz² is −0.01, with z along the axis of Vzz. These counts move charge from anions to cations, so they compare only between sites with like neighbours, and to about 0.03 electron. A positive imbalance makes Vzz more positive, but uneven p orbitals, which aren't counted, often outweigh it.", "The isomer shift is against Ir metal, from the density at the nucleus by a straight line that is fitted to the measured shifts of 7 sites. So few sites make the known error itself unsure, and five of them are complex ions, which we calculated in salts of our own choice.", "The remaining notes are on the crystal's structure and ground state.", "Spin–orbit coupling takes the ground state's density of states at the Fermi level from 0.33 to 0.45 per eV per atom."]}, "run_times": {"this_property": ["r²SCAN single point with electric field gradients (6 atoms, 4,160 k-points): 82 s on 4 vCPUs (Intel Xeon).", "r²SCAN single point with electric field gradients on a coarser k-mesh as a check (6 atoms, 1,950 k-points): 62 s on 4 vCPUs (Intel Xeon).", "r²SCAN single point (6 atoms, 972 k-points): 18 s on 4 vCPUs (AMD EPYC).", "Together these used 11 vCPU-minutes."]}}